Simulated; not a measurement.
{"formula": "SrRh6SiBi3", "space_group": "P-6m2", "property": "relaxed structure and formation energy", "method": {"name": "r²SCAN", "program": "dft", "known_error": "On compounds other than oxides and halides in our tests, it missed measured formation enthalpies by 0.06 eV per atom and volumes by 1.6% on average. Its competing phases and elements may have used any of our builds. Put on one zero, their energies agreed within 0.13 meV per atom in nine of ten, but about one magnetic run in fifty ended in another state."}, "notes": ["A learned potential took the relaxation's first steps, and DFT finished it. No distortion of lower symmetry was looked for, except any that an order of spins or orbitals brings, so the crystal may be unstable against one.", "The values with spin–orbit coupling rest on a further run, with no atom moved. All the others leave it out. In our tests on four compounds of Pb, formation energies lay 0.12 eV per atom below measured enthalpies on average without the coupling, and 0.03 below with it.", "The hull is built from a list of measured and predicted phases of these elements, in the same method. Most of those were relaxed by a learned potential and then loosely by DFT, which in a few left the potential's cell as it was.", "In our tests the cohesive energies of 22 transition metals missed by 0.4 eV per atom on average, and a compound carries its elements' errors in proportion.", "Without spin–orbit coupling, which lowers free atoms of Tl, Pb, Bi and Po, the cohesive energy is too high.", "The states at the Fermi level are averaged over about 0.1 eV.", "A label such as Rh1 counts that element's sites, in the structure's order.", "The formation energy is relative to fcc Sr (ferromagnetic in r²SCAN, unlike the real metal; the moments lower that metal by about 8 meV per Sr atom), fcc Rh, diamond Si and rhombohedral Bi.", "Our list of phases has no other structure of this formula, so none was compared."], "values": {"formation_energy_eV_per_atom": -0.425, "energy_above_hull_meV_per_atom": 34, "cohesive_energy_eV_per_atom": 4.6, "band_gap_eV": 0.0, "states_at_fermi_level_per_eV_per_atom": 0.34, "unenhanced_sommerfeld_coefficient_mJ_per_K2_per_mol_of_atoms": 0.81, "density_g_per_cm3": 11.09, "volume_Å3_per_atom": 18.51, "magnetic_order": "none", "formation_energy_with_spin_orbit_eV_per_atom": -0.388, "band_gap_with_spin_orbit_eV": 0.0, "states_at_fermi_level_with_spin_orbit_per_eV_per_atom": 0.37, "dimensions_of_bonding": 3, "is_polar": false, "nearest_neighbours_Å": {"Rh–Si": 2.44, "Rh–Bi": 2.71, "Sr–Bi": 3.23}, "neighbours": {"Sr": "6 Bi at 3.23 Å and 6 Rh at 3.49 Å", "Rh1": "1 Si at 2.44 Å, 4 Bi at 2.79 Å and 4 Rh at 2.93 Å", "Rh2": "2 Si at 2.54 Å, 2 Bi at 2.71 Å, 6 Rh (2 at 2.72 and 4 at 2.93 Å) and 2 Sr at 3.49 Å", "Si": "9 Rh (3 at 2.44 and 6 at 2.54 Å)", "Bi": "6 Rh (2 at 2.71 and 4 at 2.79 Å), 2 Sr at 3.23 Å and 2 Bi at 3.29 Å"}, "shortest_distances_of_other_pairs_Å": {"Sr–Sr": 3.99, "Si–Si": 3.99}, "lowest_mixture_of_other_formulas": [{"formula": "RhBi", "space_group": "P6_3/mmc", "share_of_atoms": 0.409, "formation_energy_eV_per_atom": -0.192, "structure_is_from": "the Materials Project"}, {"formula": "Rh2Si", "space_group": "Pnma", "share_of_atoms": 0.273, "formation_energy_eV_per_atom": -0.748, "structure_is_from": "the Materials Project"}, {"formula": "Sr4Bi3", "space_group": "Pbam", "share_of_atoms": 0.159, "formation_energy_eV_per_atom": -1.114, "structure_is_by_analogy": true}, {"formula": "Rh", "share_of_atoms": 0.159}], "energy_above_that_mixture_meV_per_atom": 34}, "structure": {"cell": {"a": 7.675, "c": 3.991}, "sites": [["Sr", "1a", 0, 0, 0], ["Rh", "3j", 0.5168, 0.4832, 0], ["Rh", "3k", 0.215, 0.785, 0.5], ["Si", "1c", "1/3", "2/3", 0], ["Bi", "3k", 0.8094, 0.1906, 0.5]], "relaxed_in": "r²SCAN", "before_relaxation": {"source": "a calculated one from the Open Quantum Materials Database", "space_group": "P-6m2", "cell": {"a": 7.725, "c": 4.032}, "sites": [["Sr", "1a", 0, 0, 0], ["Rh", "3j", 0.5176, 0.4824, 0], ["Rh", "3k", 0.2145, 0.7855, 0.5], ["Si", "1c", "1/3", "2/3", 0], ["Bi", "3k", 0.8094, 0.1906, 0.5]]}}, "notes_on_the_results": {"notes": ["The Sr₄Bi₃ in the mixture lies 25 meV per atom below a measured form, which is in space group I-43d (COD 4344124).", "No lower state came from starting with parallel spins."]}, "run_times": {"relaxation_and_ground_state": ["The learned potential PET-MAD, first guess at the structure, which DFT may not use (11 atoms): 12 s on 4 vCPUs (AMD EPYC).", "r²SCAN single point, 5 runs (11 atoms): from 12 s (225 k-points, light settings) to 28 s (637 k-points) on 4 vCPUs (AMD EPYC), summing to 90 s.", "r²SCAN relaxation (11 atoms, 250 k-points, 5 steps): 10 s on 16 vCPUs (AMD EPYC).", "r²SCAN single point with band energies (11 atoms, 250 k-points, bands at 128 k-points): 16 s on 16 vCPUs (AMD EPYC).", "r²SCAN single point with density of states (11 atoms, 128 k-points, 1,024-point k-mesh for the density of states): 27 s on 4 vCPUs (AMD EPYC).", "r²SCAN+SOC single point with density of states (11 atoms, 128 k-points, 1,024-point k-mesh for the density of states): 36 s on 16 vCPUs (AMD EPYC).", "Together these used 25 vCPU-minutes."]}}